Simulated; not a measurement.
{"formula": "BaCuV2O7", "space_group": "Pnma", "property": "surface energy and band edges", "of": {"face": "(1 0 1)", "termination": "2 O, with Cu at 0.54 Å, V at 0.92 Å, 2 O at 1.21 Å and 2 O at 1.71 Å beneath it as cut"}, "method": {"name": "r²SCAN on a slab, with HSE06 for the band edges that are marked so", "program": "dft", "known_error": "Magnets with a gap are untested, and on ten faces of other crystals ionisation energies were on average 0.8 eV too low in r²SCAN and 0.4 eV off in HSE06, and up to 1.7 and 1.1 too low."}, "notes": ["The slab was started in the crystal's magnetic order, and no other was tried at the face.", "The band edges are the crystal's own, and leave out the face's states in the gap.", "The moments are sizes, for each element's outermost atoms, however deep those lie. Each is within a sphere whose radius is about 0.4 of its atom's shortest bond, so a change in that bond at the face changes the value by that alone.", "The cut isn't flat, but goes round some atoms.", "The cut breaks 8.7 Ba–O (2.82 to 3.05 Å) and 8.7 Cu–O (1.96 Å) bonds per nm², for the two new faces together.", "The slab's atoms weren't shaken in DFT, so any distortion that orders the orbitals at the face may have been missed. In our tests with a U on six faces whose ions have a choice of orbitals, shaking lowered two surface energies, by 12 and 23%.", "The slab is bare and stoichiometric. A learned potential (PET-OMat) chose its cut and starting positions, from which r²SCAN relaxed it, with its middle held. A reconstruction may have been missed.", "The remaining notes are on the crystal's structure and ground state.", "r²SCAN can choose the wrong magnetic order, or give one to a crystal that really has none."], "caution": "The crystal's structure or ground state is in some doubt; see the notes after the results.", "structure": {"cell": {"a": 15.068, "b": 5.494, "c": 7.483}, "sites": [["Ba", "4c", 0.2009, 0.25, 0.1171], ["Cu", "4c", 0.1328, 0.25, 0.6143], ["V", "4c", 0.3941, 0.25, 0.8568], ["V", "4c", 0.4097, 0.25, 0.3862], ["O", "4c", 0.0174, 0.25, 0.1396], ["O", "4c", 0.374, 0.25, 0.6185], ["O", "4c", 0.4965, 0.25, 0.9192], ["O", "8d", 0.142, 0.4995, 0.7976], ["O", "8d", 0.1622, 0.4996, 0.4372]], "relaxed_in": "r²SCAN", "starting_structure": "a measured one from the Crystallography Open Database", "slab": {"atoms": 132, "thickness_A": 20.1, "surface_cell": {"a": 5.49, "b": 16.82, "gamma": 90.0}}}, "values": {"surface_energy_J_per_m2": 0.63, "ionisation_energy_eV": 7.56, "electron_affinity_eV": 6.16, "ionisation_energy_hse06_eV": 8.91, "electron_affinity_hse06_eV": 5.24, "gap_at_face_eV": 0.99, "filled_surface_states_above_valence_top_eV": 0.17, "empty_surface_states_below_conduction_bottom_eV": 0.24, "tensile_surface_stress_averaged_over_directions_N_per_m": -0.4, "outer_atoms_move_out_from_slab_middle_A": {"O": -0.07}, "moment_within_spheres_of_topmost_atoms_μB": {"Cu": 0.59}, "their_moment_within_spheres_in_the_crystal_μB": {"Cu": 0.68}}, "ground_state": {"method": "r²SCAN", "program": "dft", "energy_above_hull_meV_per_atom": 0, "magnetic_order": "ferromagnetic", "kind_of_order_is_decided_in_this_method": false}, "notes_on_the_results": {"notes": ["The remaining notes are on the crystal's structure and ground state.", "The magnetic order is undecided, since the lowest states are too close to rank with confidence.", "Without a U, the gap in r²SCAN of a compound with moments on an open d shell can be several times too narrow."]}, "run_times": {"this_property": ["The learned potential PET-OMat, first guess at the structure, which DFT may not use (44 atoms): 15 s on 4 vCPUs (AMD EPYC).", "The learned potential PET-OMat, screening and relaxations of candidate slabs, 4 runs: from 5.9 min (at most 96 atoms, 1 face) to 40 min (at most 200 atoms, 10 faces) on 16 vCPUs (AMD EPYC), summing to 60 min.", "r²SCAN relaxation in a fixed cell, 7 runs (spin-polarised, cell with vacuum): from 27 s (44 atoms, 9 k-points, 5 steps) to 5.8 min (132 atoms, 10 k-points, 7 steps) on 16 vCPUs (AMD EPYC), summing to 14 min.", "r²SCAN single point, 13 runs (spin-polarised): from 17 s (44 atoms, 6 k-points, cell with vacuum) to 8.2 min (132 atoms, 12 k-points, cell with vacuum) on 16 vCPUs, summing to 20 min.", "r²SCAN single point with band energies, 4 runs (spin-polarised): from 16 s (44 atoms, 18 k-points, bands at 1 k-point) to 7.2 min (132 atoms, 12 k-points, bands at 18 k-points, cell with vacuum) on 16 vCPUs (AMD EPYC), summing to 14 min.", "HSE06 single point with band energies (44 atoms, 18 k-points, bands at 3 k-points, spin-polarised): 1.9 min on 32 vCPUs (AMD EPYC).", "HSE06 single point, 3 runs (spin-polarised, cell with vacuum): from 2.5 min (44 atoms, 6 k-points) to 7.2 min (88 atoms, 3 k-points) on 16 vCPUs (AMD EPYC), summing to 12 min.", "Together these used 33 vCPU-hours.", "These runs were for 4 cuts of its faces together."]}}